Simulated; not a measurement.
{"formula": "Sr8P5F", "space_group": "I-4", "property": "band gap under pressure", "method": {"name": "r²SCAN+rVV10, from cells of slightly less and more volume with the shape and atoms relaxed, at 0 K", "program": "dft", "known_error": "In our tests of r²SCAN on nine mostly stiff crystals without moments, the gap's dE/d ln V was on average 1.0 eV from the measured one and its dE/dP 7 meV per GPa, though a soft crystal's error per GPa can be many times that."}, "notes": ["The remaining notes are on the crystal's structure and ground state.", "The gap in r²SCAN+rVV10 is typically 20 to 30% too narrow, by our tests."], "caution": "Some of these results are doubtful; see the notes after them.", "structure": {"cell": {"a": 9.104, "c": 9.268}, "sites": [["Sr", "8g", 0.0632, 0.1873, 0.3035], ["Sr", "8g", 0.0734, 0.311, 0.9264], ["P", "2a", 0, 0, 0], ["P", "8g", 0.1309, 0.2501, 0.6169], ["F", "2c", 0, 0.5, 0.25]], "relaxed_in": "r²SCAN+rVV10", "starting_structure": "a calculated one from the Alexandria database"}, "values": {"gap_slope_with_pressure_meV_per_GPa": 13.4, "gap_slope_with_log_volume_eV": -0.55, "least_direct_gap_slope_with_log_volume_eV": -0.55, "hydrostatic_bulk_modulus_GPa": 40.7}, "ground_state": {"method": "r²SCAN+rVV10", "program": "dft", "energy_above_hull_meV_per_atom": 49, "band_gap_eV": 1.33, "magnetic_order": "none"}, "notes_on_the_results": {"notes": ["With 2% less and more volume (steps of 0.02 in ln V), and the shape and atoms relaxed, the pressure changes by +0.85 and −0.78 GPa, which is a bulk modulus of 40.7 GPa. Each 1% of volume changes a by 0.33% and c by 0.34%.", "The r²SCAN+rVV10 gap changes by +9 meV when squeezed and by −13 meV when stretched, so dE/d ln V is −0.55 eV and dE/dP is 13.4 meV per GPa.", "The gap stays direct, so the least direct gap has nearly the same slope.", "A small strain leads to a lower energy, so the structure may be unstable, and these results are for it with its symmetry kept.", "A slope of under 1 eV in the volume is within the method's error, so even its sign is unsure."]}, "run_times": {"this_property": ["r²SCAN+rVV10 relaxation in a fixed cell, 5 runs (14 atoms, 96 k-points): from 14 s to 18 s (both of those: 3 steps) on 16 vCPUs (AMD EPYC), summing to 80 s.", "r²SCAN+rVV10 single point with band energies, 3 runs (14 atoms, 3×3×3 k-mesh, bands at 14 k-points): 17 to 22 s each on 4 vCPUs, summing to 57 s.", "Together these used 25 vCPU-minutes."]}}